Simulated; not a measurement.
{"formula": "Ti6Ni16Si7", "space_group": "Fm-3m", "property": "relaxed structure and formation energy", "method": {"name": "r²SCAN", "program": "dft", "known_error": "On alloys and other crystals with few anions or none in our tests, it missed measured formation enthalpies by 0.05 eV per atom and volumes by 1.5% on average. Its competing phases and elements may have used one too. Put on one zero, their energies agreed within 0.13 meV per atom in nine of ten, but about one magnetic run in fifty ended in another state."}, "notes": ["A learned potential took the relaxation's first steps, and DFT finished it. No distortion of lower symmetry was looked for, except any that an order of spins or orbitals brings, so the crystal may be unstable against one.", "The hull is built from a list of measured and predicted phases of these elements, in the same method. Most of those were relaxed by a learned potential and then loosely by DFT, which in a few left the potential's cell as it was.", "In our tests the cohesive energies of 22 transition metals missed by 0.4 eV per atom on average, and a compound carries its elements' errors in proportion.", "The states at the Fermi level are averaged over about 0.1 eV.", "A label such as Ni1 counts that element's sites, in the structure's order.", "The formation energy is relative to ω-Ti (lower in r²SCAN than its usual form), ferromagnetic fcc Ni and diamond Si.", "Our list of phases has no other structure of this formula, so none was compared."], "structure": {"cell": {"a": 11.086}, "sites": [["Ti", "24e", 0.2978, 0, 0], ["Ni", "32f", 0.1178, 0.1178, 0.1178], ["Ni", "32f", 0.3339, 0.3339, 0.3339], ["Si", "4a", 0, 0, 0], ["Si", "24d", 0, 0.25, 0.25]], "relaxed_in": "r²SCAN", "before_relaxation": {"source": "a calculated one from the Materials Project", "space_group": "Fm-3m", "cell": {"a": 11.089}, "sites": [["Ti", "24e", 0.298, 0, 0], ["Ni", "32f", 0.1179, 0.1179, 0.1179], ["Ni", "32f", 0.3338, 0.3338, 0.3338], ["Si", "4a", 0, 0, 0], ["Si", "24d", 0, 0.25, 0.25]]}}, "values": {"formation_energy_eV_per_atom": -0.723, "energy_above_hull_meV_per_atom": 0, "cohesive_energy_eV_per_atom": 5.39, "band_gap_eV": 0.0, "states_at_fermi_level_per_eV_per_atom": 0.58, "unenhanced_sommerfeld_coefficient_mJ_per_K2_per_mol_of_atoms": 1.37, "density_g_per_cm3": 6.94, "volume_Å3_per_atom": 11.75, "magnetic_order": "none", "dimensions_of_bonding": 3, "is_polar": false, "nearest_neighbours_Å": {"Ni–Si": 2.26, "Ti–Ni": 2.63}, "neighbours": {"Ti": "8 Ni (4 at 2.63 and 4 at 2.72 Å), 4 Si at 2.82 Å and 4 Ti at 3.17 Å", "Ni1": "4 Si (1 at 2.26 and 3 at 2.45 Å), 6 Ni (3 at 2.51 and 3 at 2.61 Å) and 3 Ti at 2.72 Å", "Ni2": "3 Si at 2.26 Å, 6 Ni (3 at 2.51 and 3 at 2.63 Å) and 3 Ti at 2.63 Å [icosahedron]", "Si1": "8 Ni at 2.26 Å [cube]", "Si2": "8 Ni (4 at 2.26 and 4 at 2.45 Å) and 4 Ti at 2.82 Å [icosahedron]"}, "shortest_distances_of_other_pairs_Å": {"Si–Si": 3.92}, "lowest_mixture_of_other_formulas": [{"formula": "Ni2TiSi", "space_group": "P6_3/mmc", "share_of_atoms": 0.736, "formation_energy_eV_per_atom": -0.703, "structure_is_from": "Alexandria"}, {"formula": "Ni2Si", "space_group": "Pnma", "share_of_atoms": 0.172, "formation_energy_eV_per_atom": -0.529, "structure_is_from": "the Materials Project"}, {"formula": "TiNi3", "space_group": "P6_3/mmc", "share_of_atoms": 0.092, "formation_energy_eV_per_atom": -0.465, "structure_is_from": "the Materials Project"}], "energy_above_that_mixture_meV_per_atom": -72}, "measured": ["Measurements find no magnetic order, down to 5 K, from the magnetic susceptibility, on a polycrystal (Holman et al., arXiv:0708.0179, 2007)."], "notes_on_the_results": {"notes": ["The relaxed crystal is itself among the listed phases, one from the Materials Project, and the Materials Project or the COD lists a sample in its space group.", "No lower state came from starting with parallel or opposed spins."]}, "run_times": {"relaxation_and_ground_state": ["The learned potential PET-OMat, first guess at the structure, which DFT may not use (29 atoms): 7 s on 4 vCPUs (Intel Xeon).", "r²SCAN single point, 12 runs: from 23 s (29 atoms, 5×5×5 k-mesh, spin-polarised, light settings) to 8.1 min (58 atoms, 64 k-points, spin-polarised, light settings) on 4 vCPUs, summing to 17 min.", "r²SCAN relaxation (29 atoms, 5×5×5 k-mesh, 5 steps): 24 s on 4 vCPUs (Intel Xeon 6975P-C).", "r²SCAN single point with band energies (29 atoms, 5×5×5 k-mesh, bands at 47 k-points): 52 s on 4 vCPUs (Intel Xeon Platinum 8488C).", "Together these used 74 vCPU-minutes."]}}